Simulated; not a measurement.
{"formula": "NaLiPtF6", "space_group": "P-31c", "property": "Bader charges", "method": {"name": "r²SCAN, with Bader's analysis of the density", "program": "our DFT code", "known_error": "In our tests on over 100 crystals, our DFT code's and VASP's mean charges of an element differed by 0.01 e in the median, and by about 0.3 e at most, in perchlorates, where our DFT code's match a calculation with all the electrons."}, "notes": ["A Bader charge is not an oxidation state: in a salt it's usually smaller, and in an alloy it also counts how the atoms share the space.", "Our own script averages the atoms' charges, and gives any maximum of the density on a bond between two like atoms of a non-metal or metalloid to those atoms.", "The values leave out spin–orbit coupling.", "The remaining notes are on the crystal's structure and ground state.", "In our tests on compounds of Rh, Ir, Pd, Pt or Au with oxygen or a halogen, the gap in r²SCAN was typically 30 to 50% narrower than HSE06's, which may itself be too wide.", "With spin–orbit coupling a gap in r²SCAN is usually too narrow, so it needn't be nearer the real one than the gap without."], "values": {"mean_charges_e": {"Na": 0.9, "Li": 0.94, "Pt": 2.01, "F": -0.64}, "mean_basin_volumes_Å3": {"Na": 7.6, "Li": 3.5, "Pt": 12.3, "F": 14.3}}, "structure": {"cell": {"a": 5.401, "c": 8.665}, "sites": [["Na", "2c", "1/3", "2/3", 0.25], ["Li", "2b", 0, 0, 0], ["Pt", "2d", "2/3", "1/3", 0.25], ["F", "12i", 0.0396, 0.3605, 0.6249]], "relaxed_in": "r²SCAN", "starting_structure": "a calculated one from the Alexandria database"}, "ground_state": {"method": "r²SCAN", "program": "our DFT code", "energy_above_hull_meV_per_atom": 51, "magnetic_order": "none"}, "run_times": {"this_property": ["Our DFT code, r²SCAN single point with Bader charges (18 atoms, 245 k-points): 22 s on 4 vCPUs (Intel Xeon)."]}}